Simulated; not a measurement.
{"formula": "CoSnBr6", "space_group": "C2/c", "property": "magnetic ground state among collinear orders", "method": {"name": "r²SCAN+U+rVV10 (U = 2.3 eV on Co)", "program": "dft", "known_error": "On oxides and halides with a U in our tests, it told rightly whether a magnet has a net moment or is an antiferromagnet in 158 of 184, missed measured ordered moments by 0.3 μB on average, and gave an order to 10 of 11 that really have none. Its competing phases and elements may have used any of our builds. Put on one zero, their energies agreed within 0.13 meV per atom in nine of ten, but about one magnetic run in fifty ended in another state."}, "notes": ["The moments are spins alone, and a site's is that within a sphere whose radius is about 0.4 of its atom's shortest bond.", "A label such as Br3 counts that element's sites, in the structure's order.", "The values with spin–orbit coupling rest on a further run, with no atom moved and the spins started along c. All the others leave it out.", "The crystal's structure is within 0.1 Å of space group P-31c.", "In our tests on five chlorides and bromides, the gap in r²SCAN with a U was up to 1.5 eV too narrow.", "With a U, an order of the d orbitals can distort a crystal far more than it really does."], "caution": "Some of these results are doubtful; see the notes after them.", "structure": {"cell": {"a": 6.527, "b": 11.377, "c": 12.416, "beta": 90.37}, "sites": [["Co", "4e", 0, 0.0005, 0.25], ["Sn", "4e", 0, 0.3334, 0.25], ["Br", "8f", 0.149, 0.1656, 0.3723], ["Br", "8f", 0.1721, 0.1582, 0.8709], ["Br", "8f", 0.177, 0.4934, 0.3713]], "relaxed_in": "r²SCAN+U+rVV10 (U = 2.3 eV on Co)", "starting_structure": "a calculated one, made by putting other elements into a structure from the Materials Project or the Crystallography Open Database and relaxing it with the learned potential PET-OMat"}, "values": {"magnetic_order": "antiferromagnetic", "kind_of_order_is_decided_in_this_method": true, "net_moment_μB_per_formula_unit": 0.0, "site_moments_μB": {"Co": [2.66, -2.66], "Br3": [0.04, -0.04], "Br1": [0.04, -0.04], "Br2": [0.04, -0.04]}, "with_spin_orbit": {"sizes_of_spin_moments_μB": {"Co": 2.66}}, "without_it_on_the_same_k_points": {"sizes_of_spin_moments_μB": {"Co": 2.66}}, "list_of_orders": [{"order": "spins opposed in none of the Co–Co pairs at 6.21 Å, all at 6.53 Å and half at 6.56 Å", "energy_meV_per_magnetic_atom": -1.2}, {"order": "the ground state's order (spins opposed in all of the Co–Co pairs at 6.21 Å, none at 6.53 Å and none at 6.56 Å)", "energy_meV_per_magnetic_atom": -1.1}, {"order": "spins opposed in none of the Co–Co pairs at 6.21 Å, none at 6.53 Å and all at 6.56 Å", "energy_meV_per_magnetic_atom": -1.0}, {"order": "spins opposed in half of the Co–Co pairs at 6.21 Å, all at 6.53 Å and half at 6.56 Å", "energy_meV_per_magnetic_atom": -1.0}, {"order": "parallel spins", "energy_meV_per_magnetic_atom": 0}]}, "ground_state": {"method": "r²SCAN+U+rVV10", "program": "dft", "energy_above_hull_meV_per_atom": 0}, "notes_on_the_results": {"notes": ["By their coarse meshes of k-points, the list's energies can be several meV off.", "The crystal's relaxation began in space group P-31c with 16 atoms in the primitive cell, and didn't keep that symmetry.", "Spins are opposed in all of the Co–Co pairs at 6.21 Å and in none at 6.53 Å. The spins form alternating (001) layers, 6.2 Å apart. With its spins parallel, the net moment is 3.00 μB per formula unit, which counts the spin outside the spheres too.", "This is the lowest state found from 15 collinear starts. The list's distances and energies, per Co, are from rougher runs with fewer k-points, on the structure relaxed from parallel spins. With the full k-points, and relaxed only where that promised a gain, this state lies 1.1 meV per Co below parallel spins. Relaxing this order promised next to no gain, so its structure is the one to which the parallel start relaxed. The order that is lowest in the list has no final run to set against this one, so the pattern of the opposed spins is in doubt. The list leaves out further states, from −0.9 up.", "The electrons with a U may settle in several states, and this is the lowest that a search found in this cell. The orbitals with a U have less symmetry than the starting structure, and the atoms were free to follow. A run that starts from free atoms' orbitals, with high parallel spins, ends instead in a metal. That lies 109 meV per atom above the lowest state that a search of the orbitals finds, with both on a starting guess that a learned potential had relaxed and DFT hadn't."]}}